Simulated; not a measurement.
{"material": "Pb(001) on VB(111) (CrB structure)", "family": "metal films on borides", "design": {"metal": "Pb(001)", "substrate": "VB(111)"}, "interface": "Pb(001) on VB(111) (CrB structure)", "metal_structure": "fcc", "model": "A clean film on a clean face, at 0 K. It is strained to a common cell with at least six of its atoms to a layer, and never to a smaller one or a multiple of that, even where the two lattices match, so it usually meets the face at many different sites. The work of adhesion is the work to part them, or twice the metal's surface energy if that is less. The contact angle follows from it by the Young–Dupré equation.", "method": "r²SCAN+rVV10 with PAW at 450 eV, in the DFT code. The learned potential PET-MAD searched for the face's reconstruction and the film's placing, and DFT relaxed the lowest that it found, with the ceramic's lower half held and the film's outer layers rigid. There is no dipole correction. Each material's crystal and surface energy, and an insulator's band edges, were calculated once beforehand, and aren't among this design's timed runs.", "check_against_measurements": {"summary": "The work of adhesion was compared with published wetting, mostly read at second hand (Samsonov 1973, Passerone 2006 and 2007, and others). Nearly all is of liquid drops, whose works were divided by 0.78, the median ratio of the liquids' measured tensions to the calculated surface energies. On 18 pairs, changes were 1.21 J/m² off, against 1.36 for predicting none. All 18 were calculated to wet fully, though 13 were measured at over 90°, perhaps on oxidised faces. Each value is then twice the metal's surface energy, whatever the substrate. With one disputed pair, Cu on TiB₂, the method is no better than predicting no change. The height is unchecked. Those pairs are all on TiB₂, ZrB₂ and HfB₂, so the other borides are unchecked, as are films of Sb, Bi and compounds.", "properties": {"work of adhesion": {"bar": "missed, with an error in a change of 1.21 J/m² where at most 0.45 was allowed, and 55% of signs right where 80% were needed", "least_change_taken_as_resolved": "1.3 J/m²"}}}, "known_limit": "The work to part is the strained film's, while the metal's surface energy is the unstrained one. The contact angle, the cap on the work of adhesion and any interface energy therefore mix the two, and may be biased where the strain changes the film's area by over 5%, as it does in this cell. The size of that bias wasn't calculated.", "caution": "Some of these results are doubtful; see the notes after them.", "work_of_adhesion_J_per_m2": 0.93, "work_to_part_J_per_m2": 1.7, "work_to_part_before_sides_relax_J_per_m2": 2.08, "work_to_part_by_PET_MAD_J_per_m2": 1.41, "given_back_as_sides_relax_J_per_m2": {"film": 0.31, "ceramic": 0.06}, "contact_angle_degrees": 0, "metal_surface_energy_J_per_m2": 0.47, "ceramic_surface_energy_mean_of_both_faces_J_per_m2": 3.82, "first_layer_above_highest_ceramic_atom_angstrom": 2.13, "first_layer_to_nearest_ceramic_atom": {"Pb–B": {"least_angstrom": 2.43, "mean_angstrom": 2.67, "film_atoms": 6, "film_atoms_near_the_least": 4, "near_means_within_angstrom": 0.35}, "Pb–V": {"least_angstrom": 2.85, "mean_angstrom": 2.95, "film_atoms": 6, "film_atoms_near_the_least": 6, "near_means_within_angstrom": 0.35}}, "in_the_top_angstrom_of_a_cell_of_the_bare_face": "2 B and 2 V", "area_angstrom2": 69.9, "film_principal_strains": [-0.0103, -0.0404], "angle_as_laid_between_film_shortest_in_plane_bond_and_face_shortest_repeat_degrees": 37.9, "k_mesh": [4, 3, 1], "crystals": ["VB is indexed in Cmcm, with a = 3.025 Å, b = 7.993 Å, c = 2.954 Å, as DFT relaxed it. It started from the Crystallography Open Database's entry 2107291, which PET-MAD relaxed first."], "structure_relaxed_by_PET_MAD": {"cell_angstrom": [[-5.344, -4.091, 0.0], [6.405, -8.181, 0.0], [0.0, 0.0, 30.131]], "elements": ["B", "B", "B", "B", "V", "V", "V", "V", "V", "V", "V", "V", "B", "B", "B", "B", "B", "B", "B", "B", "V", "V", "V", "V", "V", "V", "V", "V", "B", "B", "B", "B", "B", "B", "B", "B", "V", "V", "V", "V", "V", "V", "V", "V", "B", "B", "B", "B", "B", "B", "B", "B", "V", "V", "V", "V", "V", "V", "V", "V", "B", "B", "B", "B", "B", "B", "B", "B", "V", "V", "V", "V", "V", "V", "V", "V", "B", "B", "B", "B", "Pb", "Pb", "Pb", "Pb", "Pb", "Pb", "Pb", "Pb", "Pb", "Pb", "Pb", "Pb", "Pb", "Pb", "Pb", "Pb", "Pb", "Pb", "Pb", "Pb", "Pb", "Pb", "Pb", "Pb"], "positions_angstrom": [[-1.04, -4.562, 5.5], [0.031, -0.472, 5.5], [2.163, -8.653, 5.5], [3.233, -4.562, 5.5], [2.108, -6.495, 5.672], [-2.165, -6.495, 5.672], [-1.094, -2.404, 5.672], [1.038, -10.585, 5.672], [0.04, -8.119, 6.098], [1.111, -4.029, 6.098], [-3.163, -4.029, 6.098], [4.313, -8.119, 6.098], [-0.072, -5.905, 6.079], [0.999, -1.814, 6.079], [3.131, -9.995, 6.079], [4.201, -5.905, 6.079], [-0.992, -6.721, 7.49], [0.078, -2.63, 7.49], [2.21, -10.811, 7.49], [3.281, -6.721, 7.49], [-1.103, -4.514, 7.68], [-0.032, -0.424, 7.68], [2.1, -8.605, 7.68], [3.17, -4.514, 7.68], [1.102, -6.159, 8.067], [-3.171, -6.159, 8.067], [-2.1, -2.068, 8.067], [0.032, -10.249, 8.067], [-0.067, -8.035, 8.267], [1.004, -3.944, 8.267], [-3.27, -3.944, 8.267], [4.206, -8.035, 8.267], [0.066, -4.767, 9.541], [-4.208, -4.767, 9.541], [3.268, -8.857, 9.541], [-1.005, -8.857, 9.541], [-1.104, -6.646, 9.714], [-0.034, -2.555, 9.714], [2.098, -10.736, 9.714], [3.169, -6.646, 9.714], [2.174, -4.197, 10.134], [-2.1, -4.198, 10.133], [5.379, -8.29, 10.13], [1.106, -8.287, 10.133], [1.004, -6.08, 10.298], [-3.272, -6.081, 10.3], [-2.199, -1.991, 10.298], [-0.063, -10.171, 10.296], [0.072, -6.9, 11.6], [1.141, -2.809, 11.605], [-3.131, -2.81, 11.6], [4.348, -6.904, 11.584], [-0.022, -4.69, 11.784], [-4.298, -4.692, 11.785], [3.182, -8.785, 11.781], [-1.09, -8.779, 11.78], [2.183, -6.335, 12.168], [-2.093, -6.334, 12.166], [-1.02, -2.247, 12.164], [1.115, -10.428, 12.17], [2.081, -4.124, 12.358], [-2.195, -4.126, 12.354], [5.284, -8.222, 12.354], [1.01, -8.217, 12.361], [1.179, -4.963, 13.682], [-3.103, -4.965, 13.669], [4.365, -9.046, 13.689], [0.098, -9.05, 13.692], [-0.006, -6.819, 13.808], [1.06, -2.745, 13.833], [-3.232, -2.756, 13.811], [4.246, -6.833, 13.747], [-1.013, -4.37, 14.179], [0.04, -0.28, 14.228], [2.182, -8.478, 14.201], [3.264, -4.389, 14.172], [2.16, -6.295, 14.333], [-2.121, -6.299, 14.319], [-1.097, -2.186, 14.3], [1.012, -10.375, 14.331], [2.265, -17.196, 16.316], [0.461, -14.485, 16.694], [5.122, -19.65, 16.567], [0.93, -20.336, 16.42], [-1.873, -17.333, 16.326], [3.221, -22.568, 16.612], [2.57, -19.314, 19.322], [0.521, -16.636, 19.55], [-1.555, -13.748, 19.552], [5.301, -17.389, 19.373], [3.252, -14.674, 19.391], [1.182, -11.821, 19.441], [2.999, -16.943, 22.154], [0.864, -14.216, 22.154], [5.134, -19.67, 22.154], [0.327, -18.989, 22.154], [-1.808, -16.262, 22.154], [2.462, -21.716, 22.154], [2.731, -19.33, 24.631], [0.596, -16.602, 24.631], [-1.539, -13.875, 24.631], [5.403, -17.284, 24.631], [3.268, -14.557, 24.631], [1.133, -11.83, 24.631]]}, "structure_relaxed_by_DFT": {"cell_angstrom": [[-5.344, -4.091, 0.0], [6.405, -8.181, 0.0], [0.0, 0.0, 30.131]], "elements": ["B", "B", "B", "B", "V", "V", "V", "V", "V", "V", "V", "V", "B", "B", "B", "B", "B", "B", "B", "B", "V", "V", "V", "V", "V", "V", "V", "V", "B", "B", "B", "B", "B", "B", "B", "B", "V", "V", "V", "V", "V", "V", "V", "V", "B", "B", "B", "B", "B", "B", "B", "B", "V", "V", "V", "V", "V", "V", "V", "V", "B", "B", "B", "B", "B", "B", "B", "B", "V", "V", "V", "V", "V", "V", "V", "V", "B", "B", "B", "B", "Pb", "Pb", "Pb", "Pb", "Pb", "Pb", "Pb", "Pb", "Pb", "Pb", "Pb", "Pb", "Pb", "Pb", "Pb", "Pb", "Pb", "Pb", "Pb", "Pb", "Pb", "Pb", "Pb", "Pb"], "positions_angstrom": [[-1.04, -4.562, 5.5], [0.031, -0.472, 5.5], [2.163, -8.653, 5.5], [3.233, -4.562, 5.5], [2.108, -6.495, 5.672], [-2.165, -6.495, 5.672], [-1.094, -2.404, 5.672], [1.038, -10.585, 5.672], [0.04, -8.119, 6.098], [1.111, -4.029, 6.098], [-3.163, -4.029, 6.098], [4.313, -8.119, 6.098], [-0.072, -5.905, 6.079], [0.999, -1.814, 6.079], [3.131, -9.995, 6.079], [4.201, -5.905, 6.079], [-0.992, -6.721, 7.49], [0.078, -2.63, 7.49], [2.21, -10.811, 7.49], [3.281, -6.721, 7.49], [-1.103, -4.514, 7.68], [-0.032, -0.424, 7.68], [2.1, -8.605, 7.68], [3.17, -4.514, 7.68], [1.102, -6.159, 8.067], [-3.171, -6.159, 8.067], [-2.1, -2.068, 8.067], [0.032, -10.249, 8.067], [-0.067, -8.035, 8.267], [1.004, -3.944, 8.267], [-3.27, -3.944, 8.267], [4.206, -8.035, 8.267], [0.066, -4.767, 9.541], [-4.208, -4.767, 9.541], [3.268, -8.857, 9.541], [-1.005, -8.857, 9.541], [-1.104, -6.646, 9.714], [-0.034, -2.555, 9.714], [2.098, -10.736, 9.714], [3.169, -6.646, 9.714], [2.176, -4.193, 10.127], [-2.099, -4.194, 10.125], [5.38, -8.287, 10.121], [1.106, -8.283, 10.125], [1.005, -6.078, 10.301], [-3.269, -6.078, 10.303], [-2.2, -1.988, 10.299], [-0.064, -10.168, 10.296], [0.074, -6.902, 11.591], [1.144, -2.812, 11.592], [-3.13, -2.812, 11.59], [4.348, -6.907, 11.571], [-0.022, -4.689, 11.776], [-4.302, -4.691, 11.772], [3.178, -8.785, 11.77], [-1.092, -8.782, 11.772], [2.184, -6.333, 12.157], [-2.093, -6.33, 12.16], [-1.021, -2.244, 12.15], [1.112, -10.427, 12.151], [2.085, -4.124, 12.354], [-2.195, -4.122, 12.348], [5.282, -8.223, 12.345], [1.01, -8.22, 12.352], [1.167, -4.96, 13.678], [-3.122, -4.956, 13.662], [4.35, -9.039, 13.7], [0.083, -9.049, 13.693], [-0.006, -6.826, 13.783], [1.062, -2.741, 13.791], [-3.236, -2.747, 13.791], [4.247, -6.836, 13.731], [-1.014, -4.376, 14.189], [0.029, -0.289, 14.219], [2.177, -8.478, 14.204], [3.264, -4.389, 14.2], [2.159, -6.293, 14.326], [-2.132, -6.292, 14.315], [-1.101, -2.184, 14.286], [1.004, -10.379, 14.311], [2.206, -17.127, 16.278], [0.432, -14.397, 16.669], [5.046, -19.462, 16.546], [0.827, -20.242, 16.406], [-1.905, -17.219, 16.28], [3.175, -22.444, 16.567], [2.58, -19.274, 19.034], [0.542, -16.58, 19.527], [-1.623, -13.617, 19.436], [5.286, -17.308, 19.408], [3.245, -14.572, 19.208], [1.211, -11.823, 19.325], [2.989, -16.919, 21.989], [0.854, -14.192, 21.989], [5.124, -19.646, 21.989], [0.317, -18.965, 21.989], [-1.818, -16.238, 21.989], [2.452, -21.692, 21.989], [2.721, -19.306, 24.466], [0.586, -16.578, 24.466], [-1.549, -13.851, 24.466], [5.393, -17.26, 24.466], [3.258, -14.533, 24.466], [1.123, -11.806, 24.466]]}, "work_of_adhesion_is_capped": "The calculated work to part is larger than the metal's own work of cohesion, so the work of adhesion is the latter. The work to part is the interface's, and a margin of under about 0.1 J/m² doesn't settle which would break first.", "notes_on_the_results": {"warnings": ["The first layer's atoms have moved sideways against one another by 0.7 Å in rms, so that layer has turned or rearranged under the rest of the film, and the results are for that structure. In PET-MAD this placing takes 1.41 J/m² to part, against a median of 1.40 for all 16."]}, "run_times": ["search of a film's placings with PET-MAD (104 atoms): 71 s on 16 vCPUs (AMD EPYC).", "r²SCAN+rVV10 relaxation of a slab, 5 runs (24 to 104 atoms): 30 to 229 s each on 16 vCPUs (AMD EPYC)."]}